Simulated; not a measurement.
{"formula": "FeZrF6", "space_group": "Immm", "property": "band gap", "method": {"name": "HSE06, without phonons or spin–orbit coupling", "program": "dft", "known_error": "In our tests on 44 magnetic insulators of 3d metals, HSE06 missed the measured gap, mostly an edge of absorption, by 0.7 eV on average, and was usually too wide."}, "notes": ["Whether the gap is direct is judged in the zone of the magnetic cell, which is twice as large as the crystal's primitive cell and folds its bands.", "Excitations within a partly filled d shell can absorb light far below this gap.", "The remaining notes are on the crystal's structure and ground state.", "r²SCAN+U can choose the wrong magnetic order, or give one to a crystal that really has none.", "With a U, an order of the d orbitals can distort a crystal far more than it really does."], "structure": {"cell": {"a": 5.681, "b": 5.828, "c": 8.191}, "sites": [["Fe", "2a", 0, 0, 0], ["Zr", "2c", 0.5, 0.5, 0], ["F", "4i", 0, 0, 0.255], ["F", "8n", 0.2492, 0.2553, 0]], "relaxed_in": "r²SCAN+U (U = 2.5 eV on Fe)", "starting_structure": "a calculated one from the Materials Project"}, "values": {"band_gap_eV": 3.78, "gap_type": "indirect", "least_direct_gap_eV": 3.82, "sizes_of_the_largest_moments_within_atomic_spheres_μB": {"Fe": 3.51}}, "ground_state": {"method": "r²SCAN+U", "program": "dft", "energy_above_hull_meV_per_atom": 22, "band_gap_eV": 3.08, "magnetic_order": "antiferromagnetic"}, "notes_on_the_results": {"notes": ["The remaining notes are on the crystal's structure and ground state.", "The crystal's relaxation began in space group Fm-3m with 8 atoms in the primitive cell, and didn't keep that symmetry."]}, "run_times": {"this_property": ["HSE06 single point with band energies (16 atoms, 24 k-points, bands at 2 k-points, spin-polarised): 38 s on 16 vCPUs (AMD EPYC)."]}}